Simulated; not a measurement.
{"formula": "Li2Ni3AsO8", "space_group": "R-3", "property": "lattice thermal conductivity", "of": {"temperature_K": 600}, "method": {"name": "the phonons' Boltzmann equation with three-phonon, four-phonon and isotope scattering but none by spins, and wave-like tunnelling between branches, on forces from r²SCAN+U", "program": "The DFT code, phono3py 4.13 and FourPhonon 1.3, with our own scripts for the force constants", "known_error": "In our test of r²SCAN near 300 K on 44 crystals that are bonded in three dimensions, it lay typically 13% above single crystals' measured values and 50% above polycrystals', and one in ten was off by a factor of 2. None of those was a metal or a magnet, or held hydrogen."}, "notes": ["The crystal is taken as perfectly ordered, and any mixing of its elements on one kind of site, as in a solid solution, would usually lower the conductivity, and greatly if their masses differ widely.", "The conductivity is a mean over directions, for the perfect lattice as it is at 0 K, whether or not that survives to this temperature.", "The force constants were fitted to the forces in 100 randomly displaced supercells, with Born charges found by perturbation theory with PBEsol+U, on the crystal as relaxed in that, with a U of 6.2 eV on Ni.", "The forces are those of the ferromagnetic state that was calculated, at 0 K. Heat that the spins carry is left out, and so is their scattering of phonons. That scattering would lower the lattice's part, above all where the spins are disordered. In our test at 300 K, MnF₂, MnO and MnTe, and NiO and Fe₂O₃ with a U, came out at 0.7 to 1.4 times their measured conductivities, but Cr₂O₃ at 3.4 times.", "The strongest bonds set the cubic forces' share, which says little of a loosely held atom.", "The carriers' medians are weighted by the heat that each mode carries, and that of the free path needn't be the product of the other two. These medians follow whichever modes still carry the heat, so more scattering can raise them.", "Branches are counted from the lowest at each wavevector.", "The phonons' mesh has 729 wavevectors, and a listed mode's share of the heat is that of all its equivalent wavevectors together. The modes nearest Γ also stand for the longer waves that the mesh misses, so their shares, and those of the lowest frequencies, depend on the mesh.", "Tunnelling between branches is in the conductivity, and is left out of the shares of the heat and of the medians.", "An element's sites are numbered in the order in which the structure lists them.", "The heat capacity and the diffusivity too are the vibrations' alone.", "Wavevectors q are in the reciprocal axes of the conventional cell.", "The remaining notes are on the crystal's structure and ground state.", "In our tests on oxides, the gap in r²SCAN with a U missed measured ones by 0.5 eV on average, and was about as often too wide as too narrow.", "r²SCAN+U can choose the wrong magnetic order, or give one to a crystal that really has none."], "caution": "The crystal's structure or ground state is in some doubt; see the notes after the results.", "structure": {"cell": {"a": 5.736, "c": 14.099}, "sites": [["Li", "6c", 0, 0, 0.368], ["Ni", "9d", 0.5, 0, 0.5], ["As", "3a", 0, 0, 0], ["O", "6c", 0, 0, 0.23], ["O", "18f", 0.0385, 0.492, 0.7454]], "relaxed_in": "r²SCAN+U (U = 2.4 eV on Ni)", "starting_structure": "a calculated one, made by putting other elements into a structure from the Materials Project or the Crystallography Open Database and relaxing it with the learned potential PET-OMat"}, "values": {"conductivity_W_per_m_K": 9.6, "conductivity_by_axis_W_per_m_K": {"a": 8.8, "b": 8.8, "c": 11}, "isotopically_pure_conductivity_W_per_m_K": 9.7, "conductivity_in_100_nm_grains_W_per_m_K": 6.7, "conductivity_by_axis_within_one_100_nm_grain_W_per_m_K": {"a": 6.1, "b": 6.1, "c": 8.0}, "frequency_below_which_heat_is_carried_in_100_nm_grains_cm-1": {"50%": 107, "90%": 264}, "percent_of_heat_by_the_lowest_three_branches_in_100_nm_grains": 81, "lattice_thermal_diffusivity_mm2_per_s": 2.4, "isochoric_heat_capacity_MJ_per_m3_K": 3.93, "heat_carriers": {"median_free_path_nm": 29, "median_speed_km_per_s": 4.1, "median_lifetime_ps": 6.8, "percent_of_heat_capacity_that_carries_half_the_heat": 0.84}, "frequency_below_which_heat_is_carried_cm-1": {"50%": 90, "90%": 213}, "percent_of_heat_by_frequency_cm-1": {"0 to 50": 20, "50 to 100": 37, "100 to 150": 26, "150 to 200": 6, "200 to 250": 4, "250 to 300": 2, "300 to 350": 1, "350 to 400": 1, "over 400": 4}, "percent_of_heat_by_branch": {"1": 26, "2": 36, "3": 24, "4": 1, "5": 1, "6": 2, "7 to 42": 9}, "modes_that_carry_the_most_heat": [{"branch": 3, "at": "q = (1/9, 0, 0)", "equivalent_wavevectors": 6, "frequency_cm-1": 51, "speed_km_per_s": 6.8, "lifetime_ps": 23, "percent_of_heat": 5.3}, {"branch": 2, "at": "q = (1/9, 0, 0)", "equivalent_wavevectors": 6, "frequency_cm-1": 29, "speed_km_per_s": 4.5, "lifetime_ps": 54, "percent_of_heat": 5.2}, {"branch": 1, "at": "q = (1/9, 0, 0)", "equivalent_wavevectors": 6, "frequency_cm-1": 27, "speed_km_per_s": 4.3, "lifetime_ps": 48, "percent_of_heat": 4.2}, {"branch": 2, "at": "q = (1/9, 0, 1/3)", "equivalent_wavevectors": 6, "frequency_cm-1": 50, "speed_km_per_s": 4.6, "lifetime_ps": 26, "percent_of_heat": 2.5}, {"branch": 2, "at": "q = (0, 1/9, 1/3)", "equivalent_wavevectors": 6, "frequency_cm-1": 49, "speed_km_per_s": 4.5, "lifetime_ps": 25, "percent_of_heat": 2.2}, {"branch": 3, "at": "q = (0, 0, 1/3)", "equivalent_wavevectors": 2, "frequency_cm-1": 63, "speed_km_per_s": 7.9, "lifetime_ps": 18, "percent_of_heat": 2.1}, {"branch": 3, "at": "q = (0, 1/9, 1/3)", "equivalent_wavevectors": 6, "frequency_cm-1": 75, "speed_km_per_s": 7.0, "lifetime_ps": 9.6, "percent_of_heat": 2.1}, {"branch": 3, "at": "q = (1/9, 0, 1/3)", "equivalent_wavevectors": 6, "frequency_cm-1": 79, "speed_km_per_s": 6.8, "lifetime_ps": 9.7, "percent_of_heat": 2.0}], "heat_capacity_weighted_anharmonic_linewidth_percent_of_frequency": 1.7, "cubic_forces_at_classical_thermal_displacements_percent_of_harmonic": 19, "four_phonon_percent_of_heat_carrying_phonons_scattering": 5, "tunnelling_percent_of_conductivity": 6}, "ground_state": {"method": "r²SCAN+U", "program": "dft", "energy_above_hull_meV_per_atom": 23, "magnetic_order": "ferromagnetic", "kind_of_order_is_decided_in_this_method": false}, "notes_on_the_results": {"notes": ["The conductivity would be 5% higher without four-phonon scattering, and unchanged in the relaxation-time approximation.", "Our own correction for the longest sound waves, which phono3py's mesh samples poorly, gives 12% of the conductivity.", "The grains' walls are taken to scatter every phonon. The conductivity in grains includes 0.57 W/(m K) of tunnelling, which was calculated again with the walls' scattering added to the modes' widths. The values by axis within one grain include tunnelling.", "Tunnelling isn't calculated again for the mean values without four-phonon scattering and with one isotope of each element, but is held at 0.57 W/(m K).", "By the fitted force constants, the lowest optical mode at Γ is 195 cm⁻¹, with 46% of its kinetic energy on Ni, 38% on As and 15% on O; and the lowest mode of the waves that double the cell, at q = (1/2, 0, 1/2), is 93 cm⁻¹, moving the atoms mostly perpendicular to c, with 41% of its kinetic energy on Ni, 32% on O (23% on O2) and 26% on As. A mode can be low because its atoms are heavy, so these shares needn't show which atom is held most loosely.", "A separate calculation of its harmonic spectrum, by frozen waves, found no imaginary mode at its own wavevectors.", "The remaining notes are on the crystal's structure and ground state.", "The magnetic order is undecided, since the lowest states are too close to rank with confidence."]}, "run_times": {"this_property": ["Drawing of randomly displaced supercells: 1 s on 4 vCPUs (AMD EPYC).", "r²SCAN+U single point, 104 runs (spin-polarised): from 8 s (42 atoms, 12 k-points) to 96 s (70 atoms, 16 k-points) on 16 vCPUs, summing to 37 min.", "PBEsol+U single point, 5 runs (14 atoms, spin-polarised): from 4 s (50 k-points, light settings) to 12 s (7×7×7 k-mesh) on 4 vCPUs (AMD EPYC), summing to 32 s.", "PBEsol+U single point (14 atoms, 400 k-points, spin-polarised): 5 s on 16 vCPUs (AMD EPYC).", "PBEsol+U search for the lowest filling of the orbitals, 2 runs (14 atoms, 16 k-points, spin-polarised, light settings): 2 s each on 4 vCPUs (AMD EPYC).", "PBEsol+U relaxation (14 atoms, 5×5×5 k-mesh, spin-polarised, 7 steps): 33 s on 16 vCPUs (Intel Xeon).", "PBEsol+U single point with band energies, 3 runs (14 atoms, 7×7×7 k-mesh, spin-polarised): from 7 s (bands at 33 k-points) to 9 s (bands at 30 k-points) on 16 vCPUs (AMD EPYC), summing to 24 s.", "PBEsol+U DFPT permittivity and Born charges with their ground state (14 atoms, 6×6×6 k-mesh, further k-points of its own for the field's response, spin-polarised): 36 s on 16 vCPUs (Intel Xeon).", "phono3py and FourPhonon, phonon Boltzmann transport with three-phonon scattering and randomly sampled four-phonon processes, after a fit of force constants to given forces (14 atoms, 729 three-phonon q-points): 6.5 min on 16 vCPUs (AMD EPYC).", "Together these used 12 vCPU-hours."]}}